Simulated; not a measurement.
{"material": "Pm-3m ZrRh₃(110) on P4₂/mnm Ti₂N(111)", "family": "joints between two conductors", "design": {"substrate": "Ti2N", "film": "ZrRh3", "fit": 1}, "method": "One abrupt interface between two stoichiometric slabs in vacuum, at 0 K, with the film strained to the substrate. Indices are on the axes of each space group's standard setting. Each crystal was relaxed beforehand in r²SCAN+rVV10 in VASP. The learned potential PET-MAD ranked its faces and endings, and with D3 chose the arrangement, and but for magnetic metals and some other magnets set the film's thinning and inner displacements and each slab's far face, which DFT holds as they are. r²SCAN+rVV10 in our DFT code (PAW, 480 eV, dipole correction) relaxed up to 6 Å on each side of the interface, and the same atoms of each slab alone, for up to three pairs of endings. The values are those of the pair with the highest work of separation less the cost of its two cuts, which is the potential's less what the bare slabs gain in DFT.", "check_against_measurements": {"summary": "The works were compared with published values for 30 pairs. The 6 pairs of solid elements, whose values rest on estimated surface energies, were 0.27 J/m² off (root mean square), but the 24 of a metal on a carbide, nitride or boride, mostly measured as liquid drops and then raised by 28% (the median by which the solid metals' calculated surface energies exceed their liquids' measured surface tensions), were 1.3 J/m² too high on average, and their differences hardly beat predicting none (1.15 against 1.26 J/m²). The work functions of 41 faces, nearly all of elements, were 0.31 eV off, and 0.11 eV too low on average. Works between other compounds, and the distance, are unchecked. About a fifth of the library was added after this comparison: most of its magnets, ordered alloys and semimetals, every crystal of over 24 atoms, and those with Pr, Nd or a noble gas.", "properties": {"work of separation": {"bar": "missed, with an error in a change of 1.18 J/m², against a bar of 0.45 and 1.44 for predicting no change", "least_change_taken_as_resolved": "1.45 J/m²"}, "contact potential": {"bar": "missed, with an error in a change of 0.41 eV, against a bar of 0.30 and 0.82 for predicting no change", "least_change_taken_as_resolved": "0.45 eV"}}}, "warnings": ["Nothing tests how far the two crystals would react in time, or whether this interface could be grown. Other faces, endings or oxygen contents can give very different values."], "substrate": {"formula": "Ti2N", "space_group": "P4_2/mnm", "lattice_lengths_A": [4.933, 4.933, 3.024], "face": "(111)", "cells_in_the_ending": 1, "outer_planes_before_relaxing": "Ti₃N, Ti at 0.4 Å, N at 1.4 Å, Ti₃N at 2.4 Å", "on_the_relaxed_bare_face": "each element's outermost atom lies at a depth of 0.0 Å for N and 0.1 Å for Ti", "bare_work_function_eV": 4.38}, "film": {"formula": "ZrRh3", "space_group": "Pm-3m", "lattice_lengths_A": [3.922, 3.922, 3.922], "face": "(110)", "cells_in_the_ending": 1, "outer_planes_before_relaxing": "Rh₂, ZrRh at 1.4 Å, Rh₂ at 2.8 Å", "on_the_relaxed_bare_face": "each element's outermost atom lies at a depth of 0.0 Å for Rh and 1.3 Å for Zr", "note": "The lattice lengths are the unstrained crystal's, and the bare levels the strained film's.", "bare_work_function_eV": 4.45}, "fit": "3 cells of ZrRh₃(110) on 2 of Ti₂N(111), with [1-11] along [1-10], in 64.4 Å² and 132 atoms; the film is strained by +2.7% and −3.9% in the plane and +1.0% along its normal", "values": {"work_of_separation_J_per_m2": 5.07, "shortest_distance_across_A": 2.08, "contact_potential_eV": 0.07}, "standard_errors": {}, "definitions": {"work_of_separation_J_per_m2": "The energy to part the interface into two relaxed slabs, with the film still strained.", "shortest_distance_across_A": "The shortest distance between an atom of the substrate and one of the film.", "contact_potential_eV": "The film's work function less the substrate's, on the bare faces that join."}, "search": ["the learned potential PET-MAD, with D3's dispersion, relaxed 32 placings of 4 pairs of endings, and has a work of separation of 5.51 J/m² for this one", "Ti₂N ends, before relaxing and in one cell of its face, in Ti₃N, Ti at 0.4 Å, N at 1.4 Å, Ti₃N at 2.4 Å", "ZrRh₃ ends, before relaxing and in one cell of its face, in Rh₂, ZrRh at 1.4 Å, Rh₂ at 2.8 Å"], "other_endings": ["in the same DFT with Ti₂N ending in N, Ti₃N at 1.1 Å, Ti at 1.4 Å, N at 2.3 Å, which ranks 0.91 J/m² behind: contact potential +0.35 eV and work of separation 4.14 J/m², with a bare work function of 4.10 eV for Ti₂N and Rh–N nearest across (its joined cell's furthest atom, of Rh, moved 0.62 Å)", "in the same DFT with ZrRh₃ ending in ZrRh, Rh₂ at 1.4 Å, ZrRh at 2.8 Å, which ranks 1.22 J/m² behind: contact potential −0.46 eV and work of separation 3.85 J/m², with a bare work function of 3.92 eV for ZrRh₃ and Zr–N nearest across (its joined cell's furthest atom, of Zr, moved 0.31 Å)"], "bonding": "shortest distance across 2.08 Å (Rh–N, the film's atom first); contacts within 1.17 times their covalent radii and 0.7 Å of both atoms' shortest: Rh–N 3.1 per nm² at 2.08–2.25 Å, Rh–Ti 32.6 per nm² at 2.36–3.11 Å, Zr–Ti 1.6 per nm² at 3.28 Å", "structure": {"cell_A": [[4.206, 5.566, 0.0], [-7.366, 5.566, 0.0], [0.0, 0.0, 40.32]], "symbols": "N Ti Ti Ti N Ti N Ti Ti Ti N Ti N Ti Ti Ti N Ti N Ti Ti Ti N Ti N Ti Ti Ti N Ti N Ti Ti Ti N Ti N Ti Ti Ti N Ti N Ti Ti Ti N Ti N Ti Ti Ti N Ti N Ti Ti Ti N Ti N Ti Ti Ti N Ti N Ti Ti Ti N Ti Zr Rh Rh Rh Zr Rh Rh Rh Zr Rh Rh Rh Zr Rh Rh Rh Zr Rh Rh Rh Zr Rh Rh Rh Zr Rh Rh Rh Zr Rh Rh Rh Zr Rh Rh Rh Zr Rh Rh Rh Zr Rh Rh Rh Zr Rh Rh Rh Zr Rh Rh Rh Zr Rh Rh Rh Zr Rh Rh Rh", "substrate_atoms": 72, "positions_from_the_learned_potential_A": [[0.51, 3.99, 6.9], [-2.33, 6.13, 7.7], [-2.64, 8.96, 7.84], [-5.14, 5.66, 7.84], [-3.91, 7.32, 7.62], [1.82, 3.0, 7.91], [-1.02, 5.14, 8.9], [-3.87, 7.3, 9.83], [3.08, 4.63, 10.01], [0.59, 1.34, 10.02], [1.83, 2.98, 10.0], [0.2, 4.22, 10.28], [-2.62, 6.36, 11.18], [1.91, 2.93, 12.1], [-4.27, 5.82, 12.31], [-2.56, 8.09, 12.31], [0.27, 4.17, 12.31], [-1.38, 5.41, 12.52], [-4.21, 7.55, 13.45], [0.33, 4.12, 14.38], [-5.85, 7.02, 14.58], [-4.13, 9.28, 14.59], [-1.32, 5.36, 14.58], [-2.97, 6.6, 14.81], [1.59, 3.19, 15.73], [-1.3, 5.27, 16.64], [-0.07, 2.66, 16.83], [1.66, 4.92, 16.83], [-2.91, 6.54, 16.91], [-4.56, 7.75, 17.06], [-0.02, 4.34, 17.98], [-2.79, 6.6, 19.02], [-3.24, 9.39, 19.02], [-5.66, 6.1, 19.42], [-4.55, 7.79, 19.03], [1.25, 3.68, 19.47], [-1.07, 9.55, 6.9], [3.45, 6.13, 7.7], [-1.06, 3.4, 7.84], [0.65, 5.66, 7.84], [1.88, 7.32, 7.62], [0.24, 8.56, 7.91], [-6.81, 5.14, 8.9], [1.92, 7.3, 9.83], [-2.71, 4.63, 10.01], [-0.99, 6.9, 10.02], [0.25, 8.55, 10.0], [-5.58, 4.22, 10.28], [-1.04, 0.79, 11.18], [0.33, 8.49, 12.1], [1.51, 5.82, 12.31], [-0.98, 2.52, 12.31], [-1.31, 9.74, 12.31], [-2.96, 10.98, 12.52], [1.58, 7.55, 13.45], [-1.25, 9.69, 14.38], [-0.07, 7.01, 14.58], [-2.57, 3.71, 14.57], [-7.09, 5.36, 14.6], [-1.37, 1.04, 14.79], [-0.01, 8.74, 15.72], [-6.98, 5.37, 16.68], [-1.65, 8.19, 16.86], [-4.14, 4.88, 16.88], [-1.29, 0.99, 16.85], [-2.92, 2.24, 17.01], [-5.75, 4.39, 18.01], [2.97, 6.48, 18.92], [-1.69, 3.79, 19.17], [0.04, 6.14, 18.87], [1.31, 7.73, 19.06], [-0.36, 8.85, 19.32], [3.45, 5.15, 33.34], [0.82, 4.22, 33.42], [0.03, 1.9, 32.15], [1.6, 6.55, 32.15], [0.82, 4.22, 30.7], [3.45, 5.15, 30.73], [1.61, 6.54, 29.31], [0.03, 1.91, 29.31], [3.45, 5.15, 27.92], [0.82, 4.22, 27.92], [0.03, 1.9, 26.52], [1.61, 6.54, 26.52], [0.83, 4.22, 25.12], [3.44, 5.16, 25.13], [1.61, 6.54, 23.71], [0.02, 1.9, 23.71], [3.41, 5.15, 22.3], [0.84, 4.2, 22.22], [0.05, 1.94, 20.89], [1.51, 6.49, 20.95], [-1.81, 3.3, 33.34], [-0.23, 7.93, 33.42], [-1.02, 5.61, 32.15], [-3.65, 4.69, 32.15], [-0.24, 7.93, 30.7], [-1.81, 3.3, 30.73], [-3.65, 4.68, 29.31], [-1.03, 5.62, 29.31], [-1.81, 3.3, 27.92], [-0.24, 7.94, 27.92], [-1.02, 5.62, 26.52], [-3.65, 4.69, 26.52], [-0.22, 7.94, 25.12], [-1.81, 3.29, 25.12], [-3.66, 4.71, 23.73], [-0.98, 5.59, 23.75], [-1.83, 3.31, 22.39], [-0.21, 7.98, 22.29], [-1.03, 5.6, 20.93], [-3.67, 4.9, 20.89], [-2.86, 7.01, 33.34], [-5.49, 6.08, 33.42], [-2.08, 9.32, 32.15], [-4.71, 8.4, 32.15], [-5.5, 6.08, 30.7], [-2.86, 7.01, 30.73], [-4.7, 8.4, 29.31], [-2.08, 9.33, 29.31], [-2.87, 7.01, 27.92], [-5.49, 6.08, 27.92], [-2.08, 9.33, 26.52], [-4.71, 8.4, 26.52], [-5.5, 6.09, 25.14], [-2.86, 7.01, 25.16], [-4.7, 8.41, 23.74], [-2.08, 9.34, 23.79], [-2.77, 7.02, 22.49], [-5.55, 6.06, 22.34], [-2.0, 9.42, 21.08], [-4.61, 8.2, 21.07]], "relaxed_positions_A": [[0.51, 3.99, 6.9], [-2.33, 6.13, 7.7], [-2.64, 8.96, 7.84], [-5.14, 5.66, 7.84], [-3.91, 7.32, 7.62], [1.82, 3.0, 7.91], [-1.02, 5.14, 8.9], [-3.87, 7.3, 9.83], [3.08, 4.63, 10.01], [0.59, 1.34, 10.02], [1.83, 2.98, 10.0], [0.2, 4.22, 10.28], [-2.62, 6.36, 11.18], [1.91, 2.93, 12.1], [-4.27, 5.82, 12.31], [-2.56, 8.09, 12.31], [0.27, 4.17, 12.31], [-1.38, 5.41, 12.52], [-4.21, 7.55, 13.45], [0.33, 4.12, 14.38], [-5.85, 7.02, 14.58], [-4.13, 9.27, 14.59], [-1.32, 5.36, 14.59], [-2.97, 6.6, 14.81], [1.58, 3.18, 15.73], [-1.3, 5.27, 16.66], [-0.08, 2.66, 16.85], [1.64, 4.91, 16.84], [-2.9, 6.54, 16.9], [-4.55, 7.77, 17.07], [-0.03, 4.33, 18.0], [-2.79, 6.59, 19.04], [-3.22, 9.38, 19.05], [-5.67, 6.11, 19.41], [-4.56, 7.79, 19.05], [1.23, 3.61, 19.45], [-1.07, 9.55, 6.9], [3.45, 6.13, 7.7], [-1.06, 3.4, 7.84], [0.65, 5.66, 7.84], [1.88, 7.32, 7.62], [0.24, 8.56, 7.91], [-6.81, 5.14, 8.9], [1.92, 7.3, 9.83], [-2.71, 4.63, 10.01], [-0.99, 6.9, 10.02], [0.25, 8.55, 10.0], [-5.58, 4.22, 10.28], [-1.04, 0.79, 11.18], [0.33, 8.49, 12.1], [1.51, 5.82, 12.31], [-0.98, 2.52, 12.31], [-1.31, 9.74, 12.31], [-2.96, 10.98, 12.52], [1.58, 7.55, 13.45], [-1.25, 9.69, 14.38], [-0.07, 7.01, 14.59], [-2.57, 3.71, 14.58], [-7.09, 5.36, 14.6], [-1.37, 1.04, 14.79], [-0.01, 8.75, 15.72], [-7.0, 5.35, 16.7], [-1.65, 8.19, 16.87], [-4.14, 4.88, 16.9], [-1.29, 0.98, 16.85], [-2.92, 2.24, 17.02], [-5.75, 4.38, 18.03], [2.98, 6.49, 18.95], [-1.72, 3.8, 19.18], [0.04, 6.12, 18.9], [1.3, 7.72, 19.07], [-0.37, 8.84, 19.36], [3.46, 5.17, 33.37], [0.83, 4.24, 33.45], [0.04, 1.91, 32.18], [1.62, 6.57, 32.18], [0.83, 4.24, 30.74], [3.46, 5.17, 30.76], [1.62, 6.56, 29.34], [0.04, 1.92, 29.34], [3.46, 5.17, 27.96], [0.83, 4.24, 27.96], [0.04, 1.92, 26.56], [1.62, 6.56, 26.56], [0.85, 4.23, 25.15], [3.46, 5.18, 25.14], [1.63, 6.56, 23.74], [0.04, 1.92, 23.74], [3.42, 5.17, 22.33], [0.86, 4.21, 22.2], [0.06, 1.93, 20.92], [1.54, 6.56, 20.98], [-1.8, 3.31, 33.37], [-0.22, 7.95, 33.45], [-1.01, 5.62, 32.18], [-3.64, 4.71, 32.18], [-0.22, 7.95, 30.74], [-1.8, 3.31, 30.76], [-3.64, 4.7, 29.34], [-1.01, 5.63, 29.34], [-1.8, 3.31, 27.96], [-0.22, 7.95, 27.96], [-1.01, 5.63, 26.56], [-3.64, 4.7, 26.56], [-0.21, 7.95, 25.16], [-1.8, 3.32, 25.15], [-3.64, 4.71, 23.76], [-0.95, 5.62, 23.77], [-1.8, 3.34, 22.42], [-0.21, 8.0, 22.32], [-1.01, 5.62, 20.96], [-3.66, 4.9, 20.88], [-2.85, 7.02, 33.37], [-5.48, 6.1, 33.45], [-2.06, 9.34, 32.18], [-4.69, 8.42, 32.18], [-5.48, 6.1, 30.74], [-2.85, 7.02, 30.76], [-4.69, 8.41, 29.34], [-2.07, 9.35, 29.34], [-2.85, 7.02, 27.96], [-5.48, 6.1, 27.96], [-2.06, 9.34, 26.56], [-4.69, 8.42, 26.56], [-5.48, 6.11, 25.18], [-2.84, 7.02, 25.18], [-4.68, 8.43, 23.76], [-2.07, 9.35, 23.83], [-2.77, 7.01, 22.5], [-5.53, 6.09, 22.38], [-2.0, 9.44, 21.13], [-4.59, 8.22, 21.09]], "largest_force_eV_per_A": 0.033}, "run_times": ["structure search with the learned potential PET-MAD and D3 (132 atoms): 228 s on 16 vCPUs (Intel Xeon).", "r²SCAN+rVV10 relaxation of a slab in our DFT code, 7 runs (60 to 132 atoms): 61 to 728 s each on 16 vCPUs (AMD EPYC, Intel Xeon).", "r²SCAN+rVV10 single point of a slab in our DFT code, 3 runs (132 atoms): 330 to 446 s each on 60 vCPUs (Intel Xeon).", "r²SCAN+rVV10 single point of a slab in our DFT code, 4 runs (60 to 72 atoms): 76 to 136 s each on 16 vCPUs (AMD EPYC, Intel Xeon)."]}